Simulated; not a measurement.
{"formula": "Sr3SnAs4", "space_group": "Pnma", "property": "point defect", "of": {"defect": "interstitial H"}, "method": {"name": "DD-RSH-CAM supercell at one k-point, with the atoms held where r²SCAN+rVV10 left them after a search in PBEsol, and corrected for its size", "program": "VASP 6.6.1, with our DFT code for the band gap and the permittivities, and pydefect 0.10.1 for the correction", "known_error": "Hydrogen's levels were 0.13 eV from measured ones on average in eight semiconductors."}, "notes": ["Charges from +1 to −1 were calculated, in a supercell of 64 atoms whose images lie 13.1 Å apart. There, at one mean-value k-point, away from Γ, VASP relaxed twelve defect structures with PBEsol, and then, with r²SCAN+rVV10, the best at each charge that the defect held. A relaxation stops, often at its first step in the second functional, once it is predicted to gain under 4 meV more in the first or 8 meV in the second, and that gain is counted. One that runs out of steps may have up to 50 meV left. The size correction (after Kumagai and Oba) uses a static permittivity of 19 to 29 by axis.", "VASP then ran DD-RSH-CAM on four of the defect's structures and on the perfect cell, with the atoms held. Those are the states that were stable in r²SCAN or might become so, and the hybrid hasn't tested any other charge. The valence-band top is the perfect cell's highest level, moved by r²SCAN's step from its k-point to the true top, and the gap of 1.2 eV is DD-RSH-CAM's by our DFT code. These values leave out spin–orbit coupling, which hardly changes the ground state's gap. DD-RSH-CAM's share of exact exchange falls from 100% at short range to 8% at long range, which is the inverse of the crystal's electronic permittivity, and is half way between at 0.4 Å.", "Only its likeliest places were calculated, so a lower one may have been missed. Only the nearest neighbours are listed, so longer bonds may be left out."], "caution": "The crystal's structure or ground state is in some doubt; see the notes after the results.", "structure": {"cell": {"a": 8.546, "b": 10.811, "c": 9.982}, "sites": [["Sr", "4c", 0.156, 0.25, 0.0903], ["Sr", "8d", 0.0514, 0.5536, 0.3102], ["Sn", "4c", 0.265, 0.25, 0.5425], ["As", "4c", 0.0205, 0.25, 0.3897], ["As", "4c", 0.1849, 0.25, 0.7879], ["As", "8d", 0.1304, 0.5327, 0.9603]], "relaxed_in": "r²SCAN+rVV10", "starting_structure": "a calculated one from the Alexandria database"}, "values": {"host_band_gap_eV": 1.18, "stable_charges": [1, -1], "transition_levels": [{"charges": "+1/-1", "above_valence_band_eV": 0.59, "below_conduction_band_eV": 0.59}]}, "ground_state": {"method": "r²SCAN+rVV10", "program": "our DFT code", "energy_above_hull_meV_per_atom": 83, "magnetic_order": "none"}, "notes_on_the_results": {"notes": ["As the Fermi level rises through the gap, the defect's charge goes from +1 to −1. (+1/−1) lies 0.59 eV above the valence-band top and 0.59 eV below the conduction-band bottom. It takes more than one electron at once (negative U), and there the charge 0 lies 0.49 eV higher.", "Counting from the valence-band top, the study from r²SCAN+rVV10's energies, in HSE06's gap of 1.1 eV, has (+1/−1) at 0.48 eV. That puts (+1/−1) 0.67 eV below HSE06's conduction-band bottom.", "At a charge of +1, it has 1 As at 1.51 Å. At a charge of −1, it has 3 Sr at 2.27 to 2.45 Å.", "The remaining notes are on the crystal's structure and ground state.", "At its size, the gap in r²SCAN+rVV10 is typically 20 to 40% too narrow, by our tests, and can be under half the real one."]}, "run_times": {"this_property": ["Our DFT code, r²SCAN DFPT permittivity and Born charges with their ground state (32 atoms, 36 k-points, 288-point k-mesh for the density and further k-points of its own for the field's response): 13 min on 32 vCPUs (AMD EPYC).", "Our DFT code, RPA@r²SCAN dielectric matrix at one q-point with its ground state (32 atoms, 1 k-point, 3,847 empty bands, 100 eV screening cutoff): 3.9 min on 16 vCPUs (Intel Xeon).", "Our DFT code, DD-RSH-CAM single point (32 atoms, 8 k-points): 2.0 min on 32 vCPUs (AMD EPYC).", "Our DFT code, DD-RSH-CAM's screened stand-in single point with band energies (32 atoms, 8 k-points, bands at 5 k-points): 6.0 min on 32 vCPUs (AMD EPYC).", "Our DFT code, r²SCAN single point, 2 runs (32 atoms): 9 s (54 k-points) and 12 s (3×3×3 k-mesh) on 16 vCPUs (AMD EPYC).", "Our DFT code, r²SCAN single point with band energies, 4 runs (32 atoms, 36 k-points): from 17 s (bands at 4 k-points) to 43 s (bands at 22 k-points) on 16 vCPUs, summing to 2.0 min.", "Our DFT code, HSE06 single point with band energies (32 atoms, 8 k-points, bands at 5 k-points): 3.9 min on 32 vCPUs (AMD EPYC).", "Our DFT code, r²SCAN DFPT Γ-point phonons, permittivity and Born charges with their ground state (32 atoms, 36 k-points, 288-point k-mesh for the density and further k-points of its own for the field's response): 19 min on 32 vCPUs (Intel Xeon).", "pydefect, finite-size charge corrections, 26 runs: 1 to 4 s each on 4 vCPUs, summing to 52 s.", "Its runs, timed or not, include those on the perfect crystal, and the semilocal search for the defect's structures."]}}